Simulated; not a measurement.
{"formula": "LiMg2Tl", "space_group": "Fm-3m", "property": "Seebeck coefficient against doping and temperature", "of": {"carriers": "electrons"}, "method": {"name": "Boltzmann equation at a constant relaxation time, on r²SCAN's bands with spin–orbit coupling", "program": "The DFT code and BoltzTraP2 26.3.1", "known_error": "In our tests on six undoped semimetals at 300 K, it had the wrong sign in four, and missed the measured coefficients by 9 to 177 μV/K. In later tests with the DFT code on ScAs and WSi₂, whose bands overlap by over 1 eV, it had the right signs, and missed their small coefficients by up to 7 μV/K. Our only test on a doped crystal whose bands overlap by over 0.1 eV in r²SCAN was Cu₃SbSe₄, which is really a semiconductor, and there it missed measured coefficients by up to 340 μV/K."}, "notes": ["Each mass is that of one parabolic band with as many electrons and the same conductivity or Seebeck coefficient. Those are of the electrons alone, and count the undoped crystal's own among them.", "While one sign of carrier conducts, the coefficient depends on how the relaxation time changes with energy, and not on its length. The second set of values has scattering in proportion to the density of states, which in doped crystals missed measurements by more, nearly always falling short, and sometimes had the wrong sign. Among undoped semimetals it had the measured sign in CoSi, NbP, NbAs, TaAs and ScAs, but on r²SCAN's bands not in Fe₂VAl.", "Doping only moves the Fermi level in the static crystal's bands, which is crude at 10²¹ per cm³. Phonon drag and polarons are left out, and whether the crystal can be so doped or so heated isn't calculated.", "The remaining notes are on the crystal's structure and ground state.", "A real form can lie above another if it is made at high pressure or temperature. DFT can also misrank two forms, as r²SCAN puts rutile above anatase, and hcp Co above bcc."], "caution": "Some of these results are doubtful; see the notes after them.", "values": {"net_doping_per_cm3": [1e+18, 1e+19, 1e+20, 1e+21], "seebeck_coefficient_microvolt_per_K": {"300 K": [-5, -5, -5, -8], "600 K": [-9, -9, -10, -15], "900 K": [-12, -12, -13, -21]}, "seebeck_coefficient_with_scattering_by_density_of_states_microvolt_per_K": {"300 K": [4, 4, 4, -1], "600 K": [7, 6, 6, -1], "900 K": [11, 11, 10, 1]}, "conductivity_over_relaxation_time_1e18_per_ohm_m_s": {"300 K": [290, 290, 290, 310], "600 K": [290, 290, 290, 320], "900 K": [300, 300, 300, 320]}, "undoped_seebeck_coefficient_microvolt_per_K": {"300 K": -5, "600 K": -9, "900 K": -12}, "undoped_seebeck_coefficient_with_scattering_by_density_of_states_microvolt_per_K": {"300 K": 4, "600 K": 7, "900 K": 11}, "undoped_conductivity_over_relaxation_time_1e18_per_ohm_m_s": {"300 K": 290, "600 K": 290, "900 K": 300}, "undoped_carriers_of_each_sign_per_cm3": {"300 K": 1.4e+21, "600 K": 1.4e+21, "900 K": 1.5e+21}, "fermi_level_above_the_conduction_band_bottom_eV": {"300 K": [0.42, 0.42, 0.43, 0.5], "600 K": [0.41, 0.41, 0.42, 0.5], "900 K": [0.41, 0.41, 0.42, 0.5]}, "conductivity_mass_in_electron_masses": {"300 K": [0.35, 0.35, 0.35, 0.34], "600 K": [0.35, 0.35, 0.35, 0.34], "900 K": [0.34, 0.34, 0.34, 0.34]}, "seebeck_mass_in_electron_masses": {"300 K": [1.5, 1.5, 1.6, 1.7], "600 K": [1.6, 1.6, 1.6, 1.7], "900 K": [1.6, 1.6, 1.6, 1.7]}, "highest_power_factor_over_relaxation_time_1e10_W_per_m_K2_s": {"300 K": 2.2, "600 K": 7.5, "900 K": 15}, "doping_at_that_power_factor_per_cm3": {"300 K": 1e+21, "600 K": 1e+21, "900 K": 1e+21}, "seebeck_coefficient_at_that_power_factor_microvolt_per_K": {"300 K": -8, "600 K": -15, "900 K": -21}, "overlap_of_these_bands_eV": 1.02}, "structure": {"cell": {"a": 6.909}, "sites": [["Li", "4a", 0, 0, 0], ["Mg", "8c", 0.25, 0.25, 0.25], ["Tl", "4b", 0.5, 0.5, 0.5]], "relaxed_in": "r²SCAN", "starting_structure": "a measured one from the Crystallography Open Database"}, "ground_state": {"method": "r²SCAN", "program": "dft", "energy_above_hull_meV_per_atom": 13, "magnetic_order": "none"}, "notes_on_the_results": {"notes": ["The undoped crystal's own electrons and holes change the coefficient by 10 μV/K or more up to 10²¹ per cm³ at 300 K, up to 10²¹ at 600 K and up to 10²¹ at 900 K, and the second set's often at heavier doping and lower temperature too. Those values hang on the overlap, and on giving electrons and holes the same relaxation time. r²SCAN can close a real gap. HSE06 gives these bands no gap.", "The bands have an overlap of 1.02 eV, against an overlap of 0.82 eV without spin–orbit coupling. A narrow gap or an overlap can change much with the method, and these results with it.", "Within 0.3 eV of their bottom, the conduction bands have minima at X (3 valleys). Valleys with a barrier of under 15 meV between them count as one.", "BoltzTraP2 interpolated the bands from 643 k-points that symmetry leaves distinct, and misses further points in and around the overlap by about 3 meV.", "If the real crystal has a gap, even HSE06 may leave it too narrow or closed, since the structure was relaxed without one, which can move the bonds that set it.", "The undoped values hang on the overlap, and the coefficient above all on the assumption that electrons and holes have the same relaxation time. At 300, 600 and 900 K the two sets disagree even in its sign, so the bands alone don't settle it.", "The highest power factor is sought among the dopings of 10¹⁷ to 10²¹ per cm³ that give the coefficient the carriers' own sign, and leave the Fermi level within 0.5 eV of the overlap. At 300, 600 and 900 K it is still rising at one of those limits. At 300, 600 and 900 K its coefficient is under 100 μV/K in size, so the carriers' own conduction of heat would leave a poor thermoelectric.", "The remaining notes are on the crystal's structure and ground state.", "Another structure of this formula, one from Alexandria in space group Cmcm, lies 7 meV per atom below the crystal."]}, "run_times": {"this_property": ["r²SCAN+SOC single point with band energies (4 atoms, 9×9×9 k-mesh, bands at 29 k-points): 12 s on 4 vCPUs (Intel Xeon).", "r²SCAN+SOC single point with band energies, 3 runs (4 atoms, 9×9×9 k-mesh): from 5 s (bands at 248 k-points) to 10 s (bands at 250 k-points) on 16 vCPUs, summing to 24 s.", "BoltzTraP2, band interpolation and Boltzmann transport (4 atoms, 6 bands, 643 irreducible k-points): 25 s on 4 vCPUs (AMD EPYC).", "BoltzTraP2, band interpolation and search for valleys (4 atoms, 6 bands, 643 irreducible k-points): 26 s on 4 vCPUs (AMD EPYC).", "Together these used 11 vCPU-minutes."]}}